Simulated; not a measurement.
{"formula": "KPuO3Cl", "space_group": "Cmcm", "property": "orbital make-up of the electronic states", "method": {"name": "r²SCAN+U (U = 1 eV on Pu), with Löwdin's projections of the states", "program": "dft", "known_error": "We haven't tested it with a U on an f shell, and without a U another choice of orbitals often changes a share by 10 to 60% of itself, and typically moves a centre by 0.1 eV, or by 0.3 for an early metal's d and 0.7 for a metal's p."}, "notes": ["The DFT code projects the states on free atoms' orbitals, made orthogonal by Löwdin's method, and our own script averages over energy, so counts and shares are approximate.", "A shell's centre is the mean energy of the middle 80% of its filled states, over all its element's atoms, and its marks are the means around their 10% and 90% points. Its count includes its share of the bonds, so a formally empty shell has one too.", "What a shell has below the lowest energy that is counted, as in the 2s bands of N, O and F, is left out, so its count can be short.", "Energies are from the valence-band top, and states are counted down to −12 eV, or −17 for K 3p. A shell may have gaps between its marks, so its centre is a mean and needn't be a level. Weight in a distant band can pull a mark far out, and the centre too.", "The U lowers the filled states of the shell that it acts on and raises the empty ones, so these figures depend on its size.", "In reality the 5f states of Pu are much changed by spin–orbit coupling and by correlation, which are left out, so their figures are only a rough guide.", "The shares of the highest filled and the lowest empty state are means over any states that are degenerate with them. Those within 0.3 eV can differ, since a flatter band nearby can outweigh that state.", "The rest of the states lies in shells that aren't named, such as most elements' outer s, or in no orbital, as between the atoms. Most metals' empty p shells aren't projected on, so their neighbours' counts and shares take in part of that weight.", "The d shell of Pu is wide enough to take in part of the neighbours' states, so its weight in the filled states can be too high.", "The remaining notes are on the crystal's structure and ground state.", "With spin–orbit coupling a gap in r²SCAN+U is usually too narrow, so it needn't be nearer the real one than the gap without.", "r²SCAN+U can choose the wrong magnetic order, or give one to a crystal that really has none.", "With a U, an order of the f orbitals can distort a crystal far more than it really does."], "caution": "The crystal's structure or ground state is in some doubt; see the notes after the results.", "structure": {"cell": {"a": 6.701, "b": 17.35, "c": 4.143}, "sites": [["K", "4c", 0, 0.1458, 0.25], ["Pu", "4c", 0, 0.4139, 0.25], ["Cl", "4c", 0, 0.7136, 0.25], ["O", "4c", 0, 0.5434, 0.25], ["O", "8g", 0.2348, 0.9115, 0.25]], "relaxed_in": "r²SCAN+U (U = 1 eV on Pu)", "starting_structure": "a guess, made by putting other elements into a known structure and scaling its cell"}, "values": {"filled_shells": {"K 3p": {"electrons_per_atom": 6.0, "centre_eV": -11.86, "lower_mark_eV": -12.0, "upper_mark_eV": -11.7}, "Pu 6d": {"electrons_per_atom": 1.6, "centre_eV": -3.55, "lower_mark_eV": -4.3, "upper_mark_eV": -2.2}, "Pu 5f": {"electrons_per_atom": 4.8, "centre_eV": -2.02, "lower_mark_eV": -3.4, "upper_mark_eV": -0.4}, "O 2p": {"electrons_per_atom": 4.4, "centre_eV": -2.84, "lower_mark_eV": -4.2, "upper_mark_eV": -0.6}, "Cl 3p": {"electrons_per_atom": 5.5, "centre_eV": -1.69, "lower_mark_eV": -2.6, "upper_mark_eV": -1.0}}, "shares_within_0.3_eV_of_the_valence_band_top_percent": {"O 2p": 62, "Pu 5f": 30, "Cl 3p": 4, "Pu 6d": 1, "the rest": 4}, "shares_within_0.3_eV_of_the_conduction_band_bottom_percent": {"Pu 5f": 86, "O 2p": 10, "Cl 3p": 1, "Pu 6d": 1, "the rest": 2}, "shares_of_the_highest_filled_state_percent": {"O 2p": 53, "Pu 5f": 35, "Cl 3p": 9, "Pu 6d": 1, "the rest": 3}, "shares_of_the_lowest_empty_state_percent": {"Pu 5f": 95, "Cl 3p": 2, "Pu 6d": 2, "O 2p": 1, "the rest": 1}, "other_spins_edge_below_the_valence_band_top_eV": 0.04, "other_spins_edge_above_the_conduction_band_bottom_eV": 0.41, "top_and_bottom_have_opposite_spins": false}, "ground_state": {"method": "r²SCAN+U", "program": "dft", "energy_above_hull_meV_per_atom": 86, "magnetic_order": "ferromagnetic", "kind_of_order_is_decided_in_this_method": false}, "notes_on_the_results": {"notes": ["The highest energy at which K 3p holds most of the states is −11.54 eV, and the next band begins 7.00 eV above that.", "The remaining notes are on the crystal's structure and ground state.", "The crystal's relaxation began in space group P2_1/m with 12 atoms in the primitive cell, and ended within 0.03 Å of the higher symmetry of space group Cmcm.", "The ground state's moments on plutonium are the spins alone, without the orbital moments that spin–orbit coupling brings. The real moments on plutonium, and their order, may be quite different, or they may vanish.", "The magnetic order is undecided, since the lowest states are too close to rank with confidence.", "The electrons with a U may settle in several states, and this is the lowest that a search found in this cell."]}, "run_times": {"this_property": ["r²SCAN+U single point with density of states (12 atoms, 72 k-points, 882-point k-mesh for the density of states, spin-polarised): 2.7 min on 16 vCPUs (Intel Xeon)."]}}